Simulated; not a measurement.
{"formula": "SrGe(PO4)2", "space_group": "C2/m", "property": "surface energy and band edges", "of": {"face": "(1 1 -2)", "termination": "O, with O at 0.37 Å and 2 O at 0.99 Å beneath it as cut"}, "method": {"name": "r²SCAN on a slab, with HSE06 for the band edges that are marked so", "program": "dft", "known_error": "In our tests on ten faces, ionisation energies were on average 0.4 eV off in HSE06 and 0.8 in r²SCAN, and up to 1.1 and 1.7 too low (MgO), and seven faces' affinities 0.3 and 0.4 eV off on average, and up to 0.9 and 1.2; the surface energy is untested."}, "notes": ["The band edges are the crystal's own, and leave out the face's states in the gap.", "The cut parts a slightly buckled plane of atoms, and a face that ends in the whole plane can have very different values.", "The cut breaks 11.6 Sr–O (2.59 to 3.02 Å) and 3.9 Ge–O (1.89 Å) bonds per nm², for the two new faces together.", "The slab is bare and stoichiometric. A learned potential (PET-OMat) chose its cut and starting positions, from which r²SCAN relaxed it, with its middle held. A reconstruction may have been missed.", "The remaining notes are on the crystal's structure and ground state.", "A measured crystal that otherwise matches it is reported with a distortion to a lower symmetry, which the calculated one lacks.", "The gap in r²SCAN is typically 20 to 30% too narrow, by our tests."], "structure": {"cell": {"a": 7.851, "b": 5.091, "c": 7.35, "beta": 94.3}, "sites": [["Sr", "2a", 0, 0, 0], ["Ge", "2c", 0, 0, 0.5], ["P", "4i", 0.368, 0, 0.7067], ["O", "4i", 0.2318, 0, 0.5476], ["O", "4i", 0.3088, 0, 0.8971], ["O", "8j", 0.0183, 0.252, 0.3131]], "relaxed_in": "r²SCAN", "starting_structure": "a calculated one from the Materials Project", "slab": {"atoms": 72, "thickness_A": 17.0, "surface_cell": {"a": 4.68, "b": 11.11, "gamma": 96.8}}}, "values": {"surface_energy_J_per_m2": 0.72, "ionisation_energy_eV": 8.22, "electron_affinity_eV": 2.95, "ionisation_energy_hse06_eV": 9.08, "electron_affinity_hse06_eV": 2.62, "gap_at_face_eV": 4.41, "filled_surface_states_above_valence_top_eV": 0.56, "empty_surface_states_below_conduction_bottom_eV": 0.29, "tensile_surface_stress_averaged_over_directions_N_per_m": 1.5, "outer_atoms_move_out_from_slab_middle_A": {"O": -0.14}}, "ground_state": {"method": "r²SCAN", "program": "dft", "energy_above_hull_meV_per_atom": 0, "magnetic_order": "none"}, "run_times": {"this_property": ["The learned potential PET-OMat, first guess at the structure, which DFT may not use (12 atoms): 11 s on 4 vCPUs (AMD EPYC).", "The learned potential PET-OMat, screening and relaxations of candidate slabs, 3 runs (at most 128 atoms): from 1.7 min (1 face) to 13 min (13 faces) on 16 vCPUs (AMD EPYC), summing to 17 min.", "r²SCAN relaxation in a fixed cell, 6 runs (cell with vacuum): from 21 s (60 atoms, 12 k-points, 5 steps) to 44 s (72 atoms, 8 k-points, 7 steps) on 16 vCPUs (AMD EPYC), summing to 3.1 min.", "r²SCAN single point, 6 runs (cell with vacuum): from 14 s (48 atoms, 6 k-points) to 23 s (72 atoms, 10 k-points) on 16 vCPUs (AMD EPYC), summing to 1.9 min.", "r²SCAN single point, 6 runs: from 10 s (12 atoms, 90 k-points) to 38 s (48 atoms, 6 k-points, cell with vacuum) on 4 vCPUs (AMD EPYC), summing to 2.0 min.", "r²SCAN single point with band energies, 3 runs (bands at 22 k-points, cell with vacuum): from 38 s (60 atoms, 12 k-points) to 60 s (72 atoms, 10 k-points) on 16 vCPUs (AMD EPYC), summing to 2.5 min.", "r²SCAN single point with band energies, 2 runs (12 atoms, 48 k-points, bands at 1 k-point): 5 to 7 s each on 4 vCPUs (AMD EPYC).", "HSE06 single point with band energies (12 atoms, 48 k-points, bands at 2 k-points): 14 s on 16 vCPUs (AMD EPYC).", "HSE06 single point, 3 runs (6 k-points, cell with vacuum): from 4.6 min (36 atoms) to 14 min (48 atoms) on 16 vCPUs (AMD EPYC), summing to 24 min.", "Together these used 13 vCPU-hours.", "These runs were for 3 cuts of its faces together."]}}